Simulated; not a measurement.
{"formula": "Bi2AmO4I", "space_group": "P4/mmm", "property": "band gap", "method": {"name": "HSE06, without phonons or spin–orbit coupling", "program": "our DFT code", "known_error": "We have no test on such magnets, and in our tests on four magnetic dioxides of actinides HSE06 missed the measured gap by 0.3 eV on average."}, "notes": ["Whether the gap is direct is judged in the zone of the magnetic cell, which is twice as large as the crystal's primitive cell and folds its bands.", "With americium this gap may depend on the code: in our one test, of its diiodide, VASP's was 0.4 eV narrower than our DFT code's.", "Spin–orbit coupling, which is left out, may narrow or close this gap.", "In our tests on 266 insulators with bismuth, it took 0.45 eV off the gap in the median, and up to 1.7.", "HSE06 with spin–orbit coupling isn't set up here for magnets.", "The remaining notes are on the crystal's structure and ground state.", "Nearly all the compounds of Am from which the hull is built are copies of like elements' compounds, so a missing competing phase is likelier than usual.", "A partly filled 5f shell has several states in r²SCAN, and a calculation can end in one that is up to 0.1 eV per atom above the lowest, with another gap and another ranking of the magnetic orders. In our tests against measurement, r²SCAN bound trivalent americium too weakly, by about 0.8 eV for each Am atom, and tetravalent by 0.4. So it can make americium divalent where it really isn't.", "The ground state's moments on americium are the spins alone, without the orbital moments that spin–orbit coupling brings. In trivalent americium, the usual kind, the orbital moment cancels the spin, so americium may really have no moment.", "r²SCAN puts the filled 5f levels of americium too high and the empty ones too low, so the real gap may be much wider than r²SCAN's, as it was by 1.5 to 2 eV in our tests of three dioxides.", "r²SCAN can choose the wrong magnetic order, or give one to a crystal that really has none."], "structure": {"cell": {"a": 3.963, "c": 9.734}, "sites": [["Bi", "2g", 0, 0, 0.2584], ["Am", "1c", 0.5, 0.5, 0], ["O", "4i", 0, 0.5, 0.1489], ["I", "1d", 0.5, 0.5, 0.5]], "relaxed_in": "r²SCAN", "starting_structure": "a guess, made by putting other elements into another crystal's structure, with its cell estimated from like compounds, by learned potentials and a fit to DFT's volumes"}, "values": {"band_gap_eV": 1.69, "gap_type": "indirect, but nearly direct", "least_direct_gap_eV": 1.71, "band_gap_with_spin_orbit_eV": null}, "ground_state": {"method": "r²SCAN", "program": "our DFT code", "energy_above_hull_meV_per_atom": 0, "band_gap_eV": 0.17, "band_gap_with_spin_orbit_eV": 0.0, "magnetic_order": "antiferromagnetic"}, "run_times": {"this_property": ["Our DFT code, HSE06 single point with band energies, 2 runs (16 atoms, 32 k-points, bands at 2 k-points, spin-polarised): 2.4 to 4.6 min each on 16 vCPUs (Intel Xeon).", "Our DFT code, PBEsol+U single point, 2 runs (16 atoms, 9 k-points, spin-polarised): 15 to 18 s each on 4 vCPUs (Intel Xeon).", "Our DFT code, PBEsol+U search for the lowest filling of the orbitals (16 atoms, 9 k-points, spin-polarised, light settings): 16 s on 4 vCPUs (Intel Xeon).", "Together these used 1.9 vCPU-hours."]}}